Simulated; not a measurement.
{"formula": "Ba2Mg3In4Ga", "space_group": "P-4m2", "property": "orbital make-up of the electronic states", "method": {"name": "r²SCAN, with Löwdin's projections of the states", "program": "our DFT code", "known_error": "In our tests on 61 crystals, our DFT code and VASP agreed within 0.05 eV on a centre and 1 point on a share nine times in ten, but another choice of orbitals often changes a share by 10 to 60% of itself, and typically moves a centre by 0.1 eV, or by 0.3 for an early metal's d and 0.7 for a metal's p."}, "notes": ["Our DFT code projects the states on free atoms' orbitals, made orthogonal by Löwdin's method, and our own script averages over energy, so counts and shares are approximate.", "A shell's centre is the mean energy of the middle 80% of its filled states, over all its element's atoms, and its marks are the means around their 10% and 90% points. Its count includes its share of the bonds, so a formally empty shell has one too.", "Energies are from the Fermi level, and states are counted down to −17 eV. A shell may have gaps between its marks, so its centre is a mean and needn't be a level. Weight in a distant band can pull a mark far out, and the centre too.", "Densities of states are of both spins, and are converged to about 5%, except beside narrow peaks and in dips. Those at the Fermi level are averaged over about 0.1 eV, so beside a steep edge they take in its tail.", "The rest of the states lies in shells that aren't named, such as most elements' outer s, or in no orbital, as between the atoms. Most metals' empty p shells aren't projected on, so their neighbours' counts and shares take in part of that weight.", "The empty d shell of Ba is projected on for the shares, and not for the counts.", "The d shell of Ba is wide enough to take in part of the neighbours' states, so its weight at the Fermi level can be too high.", "These states are calculated without spin–orbit coupling, which would split Ba 5p and In 5p."], "values": {"filled_shells": {"Ba 5p": {"electrons_per_atom": 6.0, "centre_eV": -13.81, "lower_mark_eV": -13.9, "upper_mark_eV": -13.7}, "In 5s": {"electrons_per_atom": 1.4, "centre_eV": -5.32, "lower_mark_eV": -7.5, "upper_mark_eV": -2.1}, "In 5p": {"electrons_per_atom": 2.9, "centre_eV": -1.82, "lower_mark_eV": -5.5, "upper_mark_eV": -0.4}, "Ga 4s": {"electrons_per_atom": 1.2, "centre_eV": -6.11, "lower_mark_eV": -8.0, "upper_mark_eV": -2.9}, "Ga 4p": {"electrons_per_atom": 2.4, "centre_eV": -2.64, "lower_mark_eV": -6.3, "upper_mark_eV": -0.6}}, "states_at_the_fermi_level_per_eV_per_atom": 0.37, "mean_states_per_eV_per_atom_in_ranges_from_the_fermi_level": {"−1.5 to 0 eV": 0.58, "−0.3 to 0 eV": 0.44, "0 to 0.3 eV": 0.4, "0 to 1.5 eV": 0.31}, "shares_at_the_fermi_level_percent": {"In 5p": 55, "Ba 5d": 26, "Ga 4p": 5, "In 5s": 4, "Ga 4s": 1, "the rest": 8}, "states_at_the_fermi_level_per_eV_per_atom_of_its_element": {"Ba 5d": 0.49, "In 5s": 0.039, "In 5p": 0.51, "Ga 4s": 0.043, "Ga 4p": 0.19}}, "structure": {"cell": {"a": 4.812, "c": 12.36}, "sites": [["Ba", "2g", 0, 0.5, 0.2404], ["Mg", "1a", 0, 0, 0], ["Mg", "2g", 0, 0.5, 0.6373], ["In", "1c", 0.5, 0.5, 0.5], ["In", "1d", 0, 0, 0.5], ["In", "2g", 0, 0.5, 0.8702], ["Ga", "1b", 0.5, 0.5, 0]], "relaxed_in": "r²SCAN", "starting_structure": "a calculated one from the Alexandria database"}, "ground_state": {"method": "r²SCAN", "program": "our DFT code", "energy_above_hull_meV_per_atom": 64, "magnetic_order": "none"}, "notes_on_the_results": {"notes": ["Within 1.5 eV of the Fermi level the density of states, per eV and atom and averaged over about 0.1 eV, is highest (0.76) at −0.80 eV. It stays above half of that from −1.93 to −0.03 eV, which reaches beyond those 1.5 eV. Within 1.5 eV of the Fermi level it is lowest (0.19) at +0.60 eV."]}, "run_times": {"this_property": ["Our DFT code, r²SCAN single point with density of states, 2 runs (10 atoms, 192 k-points, 1,176-point k-mesh for the density of states): 32 to 35 s each on 16 vCPUs (AMD EPYC).", "Of these, the runs added for the analysis of the shells (methods run: r²SCAN) used 8.5 vCPU-minutes.", "Of these, the runs added for the analysis of the Fermi level (methods run: r²SCAN) used 9.3 vCPU-minutes.", "A calculation may also rest on runs that weren't added for it."]}}